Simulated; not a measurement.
{"formula": "TlHg2InCl4", "space_group": "P1", "property": "orbital make-up of the electronic states", "method": {"name": "r²SCAN+rVV10, with Löwdin's projections of the states", "program": "our DFT code", "known_error": "In our tests on 61 crystals, our DFT code and VASP agreed within 0.05 eV on a centre and 1 point on a share nine times in ten, but another choice of orbitals often changes a share by 10 to 60% of itself, and typically moves a centre by 0.1 eV, or by 0.3 for an early metal's d and 0.7 for a metal's p."}, "notes": ["Our DFT code projects the states on free atoms' orbitals, made orthogonal by Löwdin's method, and our own script averages over energy, so counts and shares are approximate.", "A shell's centre is the mean energy of the middle 80% of its filled states, over all its element's atoms, and its marks are the means around their 10% and 90% points. Its count includes its share of the bonds, so a formally empty shell has one too.", "Energies are from the valence-band top, and states are counted down to −17 eV. A shell may have gaps between its marks, so its centre is a mean and needn't be a level. Weight in a distant band can pull a mark far out, and the centre too.", "The shares of the highest filled and the lowest empty state are means over any states that are degenerate with them. Those within 0.3 eV can differ, since a flatter band nearby can outweigh that state.", "These states are calculated without spin–orbit coupling, which would split Hg 5d, In 5p and Tl 6p.", "The remaining notes are on the crystal's structure and ground state.", "Without spin–orbit coupling, the gap in r²SCAN+rVV10 of a halide of Tl or Pb is typically about 10% too narrow."], "caution": "Some of these results are doubtful; see the notes after them.", "structure": {"cell": {"a": 5.826, "b": 6.582, "c": 6.97, "alpha": 80.75, "beta": 62.85, "gamma": 86.77}, "sites": [["Tl", "1a", 0, 0, 0], ["Hg", "1a", 0.2279, 0.6839, 0.6491], ["Hg", "1a", 0.7921, 0.8408, 0.5157], ["In", "1a", 0.3658, 0.4283, 0.1439], ["Cl", "1a", 0.3332, 0.207, 0.4576], ["Cl", "1a", 0.4765, 0.7843, 0.0914], ["Cl", "1a", 0.6349, 0.2895, 0.8216], ["Cl", "1a", 0.9334, 0.4401, 0.1862]], "relaxed_in": "r²SCAN+rVV10", "starting_structure": "a calculated one from the Alexandria database"}, "values": {"filled_shells": {"Tl 6s": {"electrons_per_atom": 2.0, "centre_eV": -5.05, "lower_mark_eV": -6.7, "upper_mark_eV": -2.4}, "Tl 6p": {"electrons_per_atom": 0.9, "centre_eV": null, "lower_mark_eV": null, "upper_mark_eV": -1.0}, "Hg 5d": {"electrons_per_atom": 10.0, "centre_eV": -5.75, "lower_mark_eV": -6.2, "upper_mark_eV": -5.3}, "In 5s": {"electrons_per_atom": 0.8, "centre_eV": -8.54, "lower_mark_eV": -16.5, "upper_mark_eV": -6.3}, "In 5p": {"electrons_per_atom": 1.3, "centre_eV": null, "lower_mark_eV": null, "upper_mark_eV": -4.0}, "Cl 3p": {"electrons_per_atom": 5.4, "centre_eV": -3.8, "lower_mark_eV": -5.8, "upper_mark_eV": -2.8}}, "shares_within_0.3_eV_of_the_valence_band_top_percent": {"Tl 6p": 8, "Cl 3p": 7, "Tl 6s": 4, "Hg 5d": 1, "In 5p": 1, "the rest": 78}, "shares_within_0.3_eV_of_the_conduction_band_bottom_percent": {"In 5s": 35, "Cl 3p": 24, "Tl 6p": 21, "In 5p": 3, "the rest": 16}, "shares_of_the_highest_filled_state_percent": {"Tl 6s": 5, "Cl 3p": 5, "Tl 6p": 4, "Hg 5d": 1, "In 5p": 1, "the rest": 83}, "shares_of_the_lowest_empty_state_percent": {"In 5s": 38, "Tl 6p": 25, "Cl 3p": 24, "In 5p": 1, "the rest": 12}}, "ground_state": {"method": "r²SCAN+rVV10", "program": "our DFT code", "energy_above_hull_meV_per_atom": 110, "magnetic_order": "none"}, "notes_on_the_results": {"notes": ["Part of Tl 6p lies far down, among the s bands, which pull its lower mark down to −12.1 eV, and can pull its centre too, which comes out at −4.09 eV, so neither is given as a value.", "Part of In 5p lies far down, among the s bands, which pull its lower mark down to −16.6 eV, and can pull its centre too, which comes out at −8.03 eV, so neither is given as a value.", "The rest of the states lies in shells that aren't named, such as most elements' outer s, or in no orbital, as between the atoms. At the valence-band top it is so large that the named shells are a poor description. Most metals' empty p shells aren't projected on, so their neighbours' counts and shares take in part of that weight.", "The remaining notes are on the crystal's structure and ground state.", "The crystal's relaxation moved far from the starting structure."]}, "run_times": {"this_property": ["Our DFT code, r²SCAN+rVV10 single point with density of states (8 atoms, 80 k-points, 891-point k-mesh for the density of states): 80 s on 16 vCPUs (Intel Xeon)."]}}